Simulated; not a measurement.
{"formula": "KNa(O2)2", "space_group": "P2/c", "property": "Bader charges", "method": {"name": "r²SCAN, with Bader's analysis of the density", "program": "our DFT code", "known_error": "In our tests on over 100 crystals, our DFT code's and VASP's mean charges of an element differed by 0.01 e in the median, and by about 0.3 e at most, in perchlorates, where our DFT code's match a calculation with all the electrons."}, "notes": ["A Bader charge is not an oxidation state: in a salt it's usually smaller, and in an alloy it also counts how the atoms share the space.", "Our own script averages the atoms' charges, and gives any maximum of the density on a bond between two like atoms of a non-metal or metalloid to those atoms.", "The remaining notes are on the crystal's structure and ground state.", "Where the moments lie on non-metals, the gap in r²SCAN can be far narrower than a hybrid functional's.", "r²SCAN can choose the wrong magnetic order, or give one to a crystal that really has none."], "caution": "The crystal's structure or ground state is in some doubt; see the notes after the results.", "structure": {"cell": {"a": 7.076, "b": 3.913, "c": 7.464, "beta": 116.11}, "sites": [["K", "2e", 0, 0.1578, 0.25], ["Na", "2f", 0.5, 0.6444, 0.25], ["O", "4g", 0.2711, 0.1599, 0.0867], ["O", "4g", 0.2839, 0.3419, 0.9413]], "relaxed_in": "r²SCAN", "starting_structure": "a calculated one from the Alexandria database"}, "values": {"mean_charges_e": {"K": 0.87, "Na": 0.91, "O": -0.44}, "mean_basin_volumes_Å3": {"K": 18.9, "Na": 8.6, "O": 16.2}}, "ground_state": {"method": "r²SCAN", "program": "our DFT code", "energy_above_hull_meV_per_atom": 21, "magnetic_order": "ferromagnetic", "kind_of_order_is_decided_in_this_method": false}, "notes_on_the_results": {"notes": ["The remaining notes are on the crystal's structure and ground state.", "The crystal's relaxation began in space group C2/m with 6 atoms in the primitive cell, and didn't keep that symmetry.", "The magnetic order is undecided, since the lowest states are too close to rank with confidence.", "The gap depends on the order: in r²SCAN and on the same k-points, another state, with opposed spins and no net moment, has a gap that is 0.34 eV wider."]}, "run_times": {"this_property": ["Our DFT code, r²SCAN single point with Bader charges (24 atoms, 320 k-points, spin-polarised): 2.5 min on 16 vCPUs (Intel Xeon)."]}}